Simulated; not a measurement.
{"formula": "K3Ca2TaO6", "space_group": "C2/m", "property": "spin–orbit splittings at the band edges", "method": {"name": "r²SCAN with spin–orbit coupling", "program": "dft", "known_error": "In our tests on 11 semiconductors with no atom heavier than tellurium, r²SCAN's split-off energies were typically 5% under the measured ones (in Carrier and Wei, arXiv:cond-mat/0403409), while its gaps are usually too narrow, and its spin splittings have had only one test against measurement (Sakano et al., arXiv:1205.3005)."}, "notes": ["The bands, and so the gap, were made self-consistent with spin–orbit coupling, with no atom moved.", "The crystal has an inversion, which with time reversal keeps every level twofold, so no band's spins are split.", "Coordinates of k are in the reciprocal axes of the conventional cell.", "The remaining notes are on the crystal's structure and ground state.", "In a wide-gap oxide of Ti, V, Nb, Ta, Mo or W, the gap in r²SCAN is typically 0 to 15% below the measured edge of absorption, by our tests."], "values": {"r²SCAN_gap_without_the_coupling_eV": 4.56, "r²SCAN_gap_with_the_coupling_eV": 4.55, "valence_top_at": "near k = (0.11, 1, 0.33)", "conduction_bottom_at": "zone-boundary point k = (0, 1, 0)", "valence_spin_splitting_meV": 0, "valence_spin_splitting_coefficient_α_eV_Å": 0, "conduction_spin_splitting_meV": 0, "conduction_spin_splitting_coefficient_α_eV_Å": 0}, "structure": {"cell": {"a": 5.83, "b": 10.084, "c": 6.398, "beta": 107.72}, "sites": [["K", "2a", 0, 0, 0], ["K", "4g", 0, 0.3303, 0], ["Ca", "4h", 0, 0.1665, 0.5], ["Ta", "2d", 0, 0.5, 0.5], ["O", "4i", 0.2728, 0, 0.6847], ["O", "8j", 0.2063, 0.3552, 0.6841]], "relaxed_in": "r²SCAN", "starting_structure": "a calculated one from the Alexandria database"}, "ground_state": {"method": "r²SCAN", "program": "dft", "energy_above_hull_meV_per_atom": 0, "magnetic_order": "none"}, "notes_on_the_results": {"notes": ["Without the coupling, neither edge is a threefold level that lies clear of the other bands, so no split-off energy is given."]}, "run_times": {"this_property": ["r²SCAN+SOC single point with band energies (12 atoms, 60 k-points, with a search for the band edges over many further k-points): 28 s on 16 vCPUs (Intel Xeon)."]}}